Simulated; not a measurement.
{"formula": "PdAu3", "space_group": "Pm-3m", "property": "relaxed structure and ground state", "method": {"name": "PBEsol", "program": "VASP 6.6.1", "in_general": "The crystal is relaxed with density functional theory in VASP, a plane-wave PAW code, using PBEsol, a GGA functional, with spin. DFT starts from a learned potential's guess (PET-MAD or PET-OMat) where that lies near the starting structure, and from the starting structure too where the guess goes far. A few collinear magnetic orders are tried wherever a moment survives, and the relaxation keeps the starting symmetry unless such an order lowers it. All this is at 0 K, for perfectly ordered crystals, without zero-point energy, spin–orbit coupling, a Hubbard U or long-range dispersion forces. VASP gives the energies, forces and stresses, and our own optimiser moves the atoms and the cell, with the stress corrected for the finite cutoff.", "caveats": ["It usually exists as a random alloy. This is an ordered model of it, of the Cu₃Au type."]}, "structure": {"cell": {"a": 4.028}, "sites": [["Pd", "1a", 0, 0, 0], ["Au", "3c", 0, 0.5, 0.5]], "relaxed_in": "PBEsol", "starting_structure": "a calculated one from the Materials Project", "before_relaxation": {"space_group": "Pm-3m", "cell": {"a": 4.071}, "sites": [["Pd", "1a", 0, 0, 0], ["Au", "3c", 0, 0.5, 0.5]]}}, "values": {"volume_Å3_per_atom": 16.33, "density_g_per_cm3": 17.72, "formation_energy_eV_per_atom": -0.074, "band_gap_eV": 0.0, "magnetic_order": "none"}, "notes_on_the_results": {"notes": ["Relaxed PdAu₃: space group Pm-3m, 4 atoms in the primitive cell, 16.33 Å³ per atom, 17.72 g/cm³", "Neighbours: Pd has 12 Au at 2.85 Å [cuboctahedron]. Au has 4 Pd at 2.85 Å and 8 Au at 2.85 Å [cuboctahedron].", "Formation energy: −0.074 eV per atom, from fcc Pd (space group Fm-3m, ferromagnetic in PBEsol, unlike the real metal) and fcc Au (space group Fm-3m).", "Magnetism: no moments. No lower state came from starting with parallel spins.", "Band gap (PBEsol): none, so it is a metal. The density of states at the Fermi level, averaged over about 0.1 eV, is 0.34 per eV per atom."]}, "run_times": {"this_calculation": ["The learned potential PET-MAD, first guess at the structure, which DFT may not use (4 atoms): 17 s on 4 vCPUs (AMD EPYC).", "VASP, PBEsol single point, 3 runs (4 atoms, light settings): from 14 s (500 k-points) to 26 s (500 k-points, spin-polarised) on 16 vCPUs (AMD EPYC), summing to 66 s.", "The learned potential PET-OMat, finite-difference Hessian to precondition DFT's relaxation, 2 runs (4 atoms): 8 to 11 s each on 4 vCPUs (AMD EPYC).", "VASP, PBEsol relaxation, 2 runs (4 atoms): 56 s (13×13×13 k-mesh, 3 steps) and 85 s (250 k-points, 4 steps) on 16 vCPUs.", "VASP, PBEsol single point with band energies (4 atoms, 686 k-points, bands at 78 k-points): 34 s on 16 vCPUs (AMD EPYC).", "Together these used 67 vCPU-minutes."]}}